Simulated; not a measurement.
{"formula": "LiFeSi2O6", "space_group": "C2/c", "property": "relaxed structure and formation energy", "method": {"name": "r²SCAN+U (U = 2.5 eV on Fe)", "program": "dft", "known_error": "On oxides and halides with a U in our tests, it missed measured formation enthalpies by 0.03 eV per atom and volumes by 1% on average. Its competing phases and elements may have used any of our builds. Put on one zero, their energies agreed within 0.13 meV per atom in nine of ten, but about one magnetic run in fifty ended in another state."}, "notes": ["The hull is built from a list of measured and predicted phases of these elements, in the same method. Most of those were relaxed by a learned potential and then loosely by DFT, which in a few left the potential's cell as it was.", "The energies of the metals with a U, and of O₂, F₂ and Cl₂, each have a shift that is fitted to measured formation enthalpies.", "A label such as O1 counts that element's sites, in the structure's order.", "The formation energy is relative to bcc Li, Fe's fitted energy, diamond Si and O₂'s fitted energy.", "Its gap is called direct or indirect in the zone of the magnetic cell, which is twice as large as the crystal's primitive cell and folds its bands.", "In our tests on oxides, the gap in r²SCAN with a U missed measured ones by 0.5 eV on average, and was about as often too wide as too narrow.", "r²SCAN+U can choose the wrong magnetic order, or give one to a crystal that really has none."], "caution": "Some of these results are doubtful; see the notes after them.", "structure": {"cell": {"a": 9.673, "b": 8.712, "c": 5.302, "beta": 110.26}, "sites": [["Li", "4e", 0, 0.2488, 0.25], ["Fe", "4e", 0, 0.6025, 0.25], ["Si", "8f", 0.2025, 0.0894, 0.7336], ["O", "8f", 0.1169, 0.4145, 0.1498], ["O", "8f", 0.1316, 0.2575, 0.666], ["O", "8f", 0.1441, -0.0044, 0.4506]], "relaxed_in": "r²SCAN+U (U = 2.5 eV on Fe)", "before_relaxation": {"source": "a measured one from the Crystallography Open Database", "space_group": "C2/c", "cell": {"a": 9.684, "b": 8.661, "c": 5.292, "beta": 110.12}, "sites": [["Li", "4e", 0, 0.2376, 0.25], ["Fe", "4e", 0, 0.6017, 0.25], ["Si", "8f", 0.2038, 0.0895, 0.7342], ["O", "8f", 0.1159, 0.4152, 0.1496], ["O", "8f", 0.1335, 0.2585, 0.6745], ["O", "8f", 0.1443, 0.0011, 0.4451]]}}, "values": {"formation_energy_eV_per_atom": -2.678, "energy_above_hull_meV_per_atom": 0, "band_gap_eV": 2.91, "gap_is_direct": false, "least_direct_gap_eV": 2.94, "density_g_per_cm3": 3.41, "volume_Å3_per_atom": 10.48, "magnetic_order": "antiferromagnetic", "kind_of_order_is_decided_in_this_method": true, "net_moment_μB_per_formula_unit": 0.0, "dimensions_of_bonding": 3, "is_polar": false, "nearest_neighbours_Å": {"Si–O": 1.6, "Fe–O": 1.92, "Li–O": 2.02}, "neighbours": {"Li": "6 O (2 at 2.02, 2 at 2.13 and 2 at 2.63 Å)", "Fe": "6 O (2 at 1.92, 2 at 2.03 and 2 at 2.16 Å) [FeO₆ octahedron, uneven bonds, angles 81 to 101°]", "Si": "4 O (1 at 1.60, 2 at 1.63 and 1 at 1.64 Å) [SiO₄ tetrahedron, angles 106 to 115°]", "O1": "1 Si at 1.64 Å, 1 Li at 2.02 Å and 2 Fe at 2.03 and 2.16 Å", "O2": "1 Si at 1.60 Å, 1 Fe at 1.92 Å and 1 Li at 2.13 Å", "O3": "2 Si at 1.63 Å (142° apart) and 1 Li at 2.63 Å"}, "shortest_distances_of_other_pairs_Å": {"Li–Fe": 2.95, "Li–Si": 2.98, "Si–Si": 3.07, "Fe–Fe": 3.2, "Fe–Si": 3.21}, "lowest_mixture_of_other_formulas": [{"formula": "SiO2", "space_group": "P3_221", "share_of_atoms": 0.36, "formation_energy_eV_per_atom": -3.12, "structure_is_from": "the Materials Project"}, {"formula": "Li2Si2O5", "space_group": "Ccc2", "share_of_atoms": 0.36, "formation_energy_eV_per_atom": -2.916, "structure_is_from": "the Materials Project"}, {"formula": "LiFe5O8", "space_group": "P4_332", "share_of_atoms": 0.28, "formation_energy_eV_per_atom": -1.789, "structure_is_from": "the Materials Project"}], "energy_above_that_mixture_meV_per_atom": -4}, "measured": ["Measured at 298 K: a = 9.684 Å, b = 8.661 Å, c = 5.292 Å and β = 110.12° (Redhammer et al., Physics and Chemistry of Minerals, 2001; COD 9006971). The relaxed volume is 0.6% larger. In the measured cell, the relaxed fractional coordinates put every atom within 0.10 Å of its measured place.", "Measured: volume 10.42 Å³/atom (298 K, diffraction).", "Measured: volume 10.39 Å³/atom (diffraction).", "Measured: volume 10.40 Å³/atom (diffraction)."], "notes_on_the_results": {"notes": ["A learned potential took the relaxation's first steps, and DFT finished it. Its relaxation looked for no distortion of lower symmetry, except any that an order of spins or orbitals brings. A separate calculation of its harmonic phonons, in the same method, gave an imaginary mode. That may mean that the crystal would distort at 0 K, but in a metal or a magnet it can also be only an error of that calculation. These values are for the structure as given.", "Through its 6 O, Li shares edges with 3 Fe and 2 Si, and corners with 4 Si. Through its 6 O, Fe shares edges with 3 Li and 2 Fe, and corners with 6 Si. Through its 4 O, Si shares an edge with 1 Li, and corners with 2 Li, 3 Fe and 2 Si (Si–O–Si 142°).", "Another structure of this formula, a measured one (COD 9006969) in space group P2_1/c, is level with the crystal, and has nearly the same volume.", "The relaxed crystal is itself among the listed phases, one from the Materials Project, and the Materials Project or the COD lists a sample in its space group.", "Occupations of the d shells' natural orbitals, out of 1 for each spin, with U = 2.5 eV on Fe: Fe, majority 1.00 × 3, 0.99 × 2 and minority 0.24, 0.23, 0.09 × 2, 0.08."]}, "run_times": {"relaxation_and_ground_state": ["r²SCAN+U single point, 7 runs (20 atoms, spin-polarised): from 14 s to 20 s (both of those: 48 k-points, light settings) on 4 vCPUs (AMD EPYC), summing to 1.9 min.", "r²SCAN+U single point, 11 runs (spin-polarised): from 8 s (40 atoms, 24 k-points, light settings) to 18 s (40 atoms, 112 k-points) on 16 vCPUs (AMD EPYC), summing to 2.1 min.", "r²SCAN+U relaxation (20 atoms, 48 k-points, spin-polarised, 7 steps): 15 s on 16 vCPUs (AMD EPYC).", "r²SCAN+U single point (20 atoms, 48 k-points, light settings): 11 s on 4 vCPUs (AMD EPYC).", "r²SCAN+U single point with band energies, 3 runs (40 atoms, 112 k-points, spin-polarised): from 29 s (bands at 10 k-points) to 51 s (bands at 68 k-points) on 16 vCPUs (AMD EPYC), summing to 2.1 min.", "Together these used 80 vCPU-minutes."]}}